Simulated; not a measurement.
{"formula": "C26H22N4O10Zn2", "space_group": "P-1", "property": "one free layer's structure and bands, and the energy to peel it off the crystal", "method": {"name": "r²SCAN+rVV10, with HSE06 for the gap that is marked so", "program": "dft", "known_error": "In our tests its exfoliation energies lay within the wide scatter of measurements for three crystals and 35% under the one measurement for a fourth, the gaps of 11 monolayers were on average a fifth narrower than tunnelling spectra give on a substrate (which itself narrows them), and the ionisation energies of three dichalcogenides were within 0.15 eV of the usual values on a substrate, so that with the narrow gaps their affinities came out 0.4 to 0.6 eV too large, while wide-gap BN's ionisation energy was 1.5 eV too small. Those tests were all without HSE06."}, "notes": ["Energies are for each Å² that the layer has in the crystal.", "Here k is in the reciprocal vectors of the layer's cell.", "The layer's values leave out spin–orbit coupling.", "The shortest contact between the crystal's layers is H–H.", "The layer was relaxed with about 14 Å of vacuum between its images, keeping its symmetry, and wasn't tested for distortions or unstable vibrations.", "The space group and the ground state are the bulk crystal's, as are the sizes of the errors in the later notes, though their warnings about the method hold for the layer too.", "The remaining notes are on the crystal's structure and ground state.", "The gap in r²SCAN+rVV10 is typically 20 to 30% too narrow, by our tests."], "caution": "Some of these results are doubtful; see the notes after them.", "values": {"exfoliation_energy_meV_per_Å2": null, "exfoliation_energy_without_relaxing_the_layer_meV_per_Å2": 25.4, "layer_band_gap_eV": null, "layer_spacing_in_the_crystal_Å": 4.68, "shortest_contact_between_layers_Å": 2.07}, "structure": {"free_layer": {"layer_group_in_its_standard_setting": "p-1", "cell": {"a": 9.9, "b": 11.255, "gamma": 94.85}, "columns": ["element", "x", "y", "height_Å"], "atoms": [["N", 0.8498, 0.8042, -0.932], ["N", 0.8978, 0.6326, -0.089], ["N", 0.1022, 0.3674, 0.089], ["N", 0.1502, 0.1958, 0.932], ["H", 0.1862, 0.3538, -4.885], ["H", 0.2528, 0.5052, -4.703], ["H", 0.1599, 0.4318, -3.372], ["H", 0.1407, 0.233, -2.994], ["H", 0.5747, 0.3054, -2.925], ["H", 0.6421, 0.753, -1.406], ["H", 0.0885, 0.5067, -1.256], ["H", 0.3885, 0.9834, -1.195], ["H", 0.9389, 0.4105, -1.044], ["H", 0.7033, 0.535, -0.369], ["H", 0.0475, 0.7818, -0.143], ["H", 0.9525, 0.2182, 0.143], ["H", 0.2967, 0.465, 0.369], ["H", 0.0611, 0.5895, 1.044], ["H", 0.6115, 0.0166, 1.195], ["H", 0.9115, 0.4933, 1.256], ["H", 0.3579, 0.247, 1.406], ["H", 0.4253, 0.6946, 2.925], ["H", 0.8593, 0.767, 2.994], ["H", 0.8401, 0.5682, 3.372], ["H", 0.7472, 0.4948, 4.703], ["H", 0.8138, 0.6462, 4.885], ["Zn", 0.8475, 0.9839, -1.245], ["Zn", 0.1525, 0.0161, 1.245], ["C", 0.2314, 0.4207, -4.188], ["C", 0.3576, 0.2822, -3.051], ["C", 0.2412, 0.2096, -2.737], ["C", 0.4847, 0.2479, -2.688], ["C", 0.4972, 0.1396, -2.051], ["C", 0.253, 0.1032, -2.043], ["C", 0.6391, 0.107, -1.752], ["C", 0.3804, 0.0668, -1.716], ["C", 0.1259, 0.0336, -1.59], ["C", 0.7357, 0.7256, -1.007], ["C", 0.0247, 0.457, -0.523], ["C", 0.7641, 0.6183, -0.492], ["C", 0.9457, 0.7456, -0.371], ["C", 0.0543, 0.2544, 0.371], ["C", 0.2359, 0.3817, 0.492], ["C", 0.9753, 0.543, 0.523], ["C", 0.2643, 0.2744, 1.007], ["C", 0.8741, 0.9664, 1.59], ["C", 0.6196, 0.9332, 1.716], ["C", 0.3609, 0.893, 1.752], ["C", 0.747, 0.8968, 2.043], ["C", 0.5028, 0.8604, 2.051], ["C", 0.5153, 0.7521, 2.688], ["C", 0.7588, 0.7904, 2.737], ["C", 0.6424, 0.7178, 3.051], ["C", 0.7686, 0.5793, 4.188], ["O", 0.3576, 0.3884, -3.7], ["O", 0.0142, 0.054, -2.131], ["O", 0.6574, 0.9949, -1.723], ["O", 0.7317, 0.1866, -1.573], ["O", 0.1335, 0.9593, -0.649], ["O", 0.8665, 0.0407, 0.649], ["O", 0.2683, 0.8134, 1.573], ["O", 0.3426, 0.0051, 1.723], ["O", 0.9859, 0.946, 2.131], ["O", 0.6424, 0.6116, 3.7]], "relaxed_in": "r²SCAN+rVV10"}, "bulk_crystal": {"cell": {"a": 8.038, "b": 8.299, "c": 10.092, "alpha": 101.07, "beta": 99.79, "gamma": 106.09}, "sites": [["N", "2i", 0.162, 0.2353, 0.4088], ["N", "2i", 0.2879, 0.0518, 0.4744], ["H", "2i", 0.071, 0.9545, 0.734], ["H", "2i", 0.0867, 0.8145, 0.3526], ["H", "2i", 0.0844, 0.8752, 0.9864], ["H", "2i", 0.113, 0.4392, 0.8968], ["H", "2i", 0.1699, 0.0716, 0.1221], ["H", "2i", 0.3007, 0.9306, 0.0958], ["H", "2i", 0.3648, 0.8533, 0.5356], ["H", "2i", 0.4161, 0.3242, 0.5567], ["H", "2i", 0.419, 0.2378, 0.7916], ["H", "2i", 0.4705, 0.2015, 0.2143], ["H", "2i", 0.4794, 0.0638, 0.6464], ["Zn", "2i", 0.1617, 0.467, 0.3902], ["C", "2i", 0.0527, 0.0701, 0.34], ["C", "2i", 0.1301, 0.9543, 0.3798], ["C", "2i", 0.2119, 0.5566, 0.68], ["C", "2i", 0.2029, 0.9821, 0.0449], ["C", "2i", 0.2421, 0.5382, 0.926], ["C", "2i", 0.2619, 0.5169, 0.1712], ["C", "2i", 0.3027, 0.2202, 0.489], ["C", "2i", 0.3129, 0.6138, 0.8276], ["C", "2i", 0.3392, 0.5923, 0.0639], ["C", "2i", 0.4252, 0.9891, 0.5386], ["C", "2i", 0.4276, 0.1993, 0.996], ["C", "2i", 0.4783, 0.7442, 0.8654], ["C", "2i", 0.5036, 0.7216, 0.102], ["O", "2i", 0.0497, 0.462, 0.6504], ["O", "2i", 0.1356, 0.3793, 0.1382], ["O", "2i", 0.2713, 0.0688, 0.9467], ["O", "2i", 0.2919, 0.6007, 0.5885], ["O", "2i", 0.3289, 0.6045, 0.2992]], "relaxed_in": "r²SCAN+rVV10", "starting_structure": "a measured one from the Crystallography Open Database"}}, "ground_state": {"method": "r²SCAN+rVV10", "program": "dft", "energy_above_hull_meV_per_atom": 203, "magnetic_order": "none"}, "notes_on_the_results": {"notes": ["As the free layer relaxes it breaks or forms bonds (C–H goes from 12.09 to 1.09 Å), so it's no longer the crystal's layer. The state of the free layer is in doubt, since its cell was still changing at our limit on its steps. So the relaxed layer's figures are unreliable, and none is given as a value. Its structure is given as its runs left it.", "The layer changes its shape when it's freed, with atoms moving by up to 6.1 Å.", "The layer's gap comes out indirect, with its valence top at k = (0, 0.5) and its conduction bottom at k = (0.5, −0.5), but by under 0.1 eV, too little for the method to settle.", "In HSE06, by the DFT code, at the same positions and without spin–orbit coupling, the layer's gap is 4.34 eV, direct or nearly so. The crystal's gap in HSE06 is 3.80 eV."]}, "run_times": {"this_property": ["r²SCAN+rVV10 single point, 5 runs (64 atoms): from 14 s (36 k-points) to 28 s (6 k-points, cell with vacuum) on 16 vCPUs (AMD EPYC), summing to 1.8 min.", "r²SCAN+rVV10 relaxation in a fixed cell, 12 runs (64 atoms, 6 k-points, cell with vacuum): from 95 s (14 steps) to 3.4 min (21 steps) on 16 vCPUs (AMD EPYC), summing to 28 min.", "r²SCAN+rVV10 single point with band energies, 2 runs (64 atoms, 6 k-points, cell with vacuum): 95 s (bands at 41 k-points) and 1.7 min (bands at 43 k-points) on 16 vCPUs (AMD EPYC).", "HSE06 single point with band energies, 2 runs (64 atoms): 21 s (12 k-points, bands at 1 k-point) and 77 s (4 k-points, bands at 2 k-points, cell with vacuum) on 32 vCPUs (AMD EPYC).", "Together these used 9.7 vCPU-hours."]}}